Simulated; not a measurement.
{"formula": "SnTa2O6", "space_group": "C2/c", "property": "point defect", "of": {"defect": "Cl on O's site", "site": ["O", "8f", 0.073, 0.08, 0.5945]}, "method": {"name": "HSE06 supercell at one k-point, with the atoms held where r²SCAN left them after a search in PBEsol, and corrected for its size", "program": "VASP 6.6.1, with our DFT code for the band gap and the permittivities, and pydefect 0.10.1 for the correction", "known_error": "Twenty donors' levels were 0.13 eV from measured ones on average, but the eight deeper than 0.1 eV were 0.3 off and the worst 1.2."}, "notes": ["Only the nearest neighbours are listed, so longer bonds may be left out.", "In such a compound of Ta, HSE06's gap may be too wide as well as too narrow, and the levels' depths err with it.", "The remaining notes are on the crystal's structure and ground state.", "The gap in r²SCAN is typically 20 to 30% too narrow, by our tests."], "structure": {"cell": {"a": 17.264, "b": 4.87, "c": 5.556, "beta": 91.38}, "sites": [["Sn", "4e", 0, 0.2289, 0.25], ["Ta", "8f", 0.1699, 0.2434, 0.6635], ["O", "8f", 0.073, 0.08, 0.5945], ["O", "8f", 0.1442, 0.4594, 0.928], ["O", "8f", 0.2188, 0.062, 0.3515]], "relaxed_in": "r²SCAN", "starting_structure": "a calculated one from the Materials Project"}, "values": {"host_band_gap_eV": 3.03, "stable_charges": [1, -1], "further_charges_may_be_stable": true, "transition_levels": [{"charges": "+1/-1", "above_valence_band_eV": 2.59, "below_conduction_band_eV": 0.44}]}, "ground_state": {"method": "r²SCAN", "program": "our DFT code", "energy_above_hull_meV_per_atom": 0, "magnetic_order": "none"}, "notes_on_the_results": {"notes": ["Charges from +1 to −1 were calculated, in a supercell of 72 atoms whose images lie 10.4 Å apart. There, at one mean-value k-point, away from Γ, VASP relaxed eleven defect structures with PBEsol, and then, with r²SCAN, the best at each charge that the defect held. A relaxation stops, often at its first step in the second functional, once it is predicted to gain under 4 meV more in the first or 8 meV in the second, and that gain is counted. One that runs out of steps may have up to 50 meV left. The size correction (after Kumagai and Oba) uses a static permittivity of 21 to 123 by axis. Of three sites it is on the one that is lowest at a charge of +1, by 0.43 and 0.94 eV in PBEsol. Its other charges were started only there, and on another site its levels may differ.", "VASP then ran HSE06 on three of the defect's structures and on the perfect cell, with the atoms held. Those are the states that were stable in r²SCAN or might become so, and the hybrid hasn't tested any other charge. The valence-band top is the perfect cell's highest level, moved by r²SCAN's step from its k-point to the true top, and the gap of 3.0 eV is HSE06's by our DFT code. These values leave out spin–orbit coupling, which narrows the ground state's gap by 0.05 eV.", "As the Fermi level rises through the gap, the defect's charge goes from +1 to −1. (+1/−1) lies 2.59 eV above the valence-band top and 0.44 eV below the conduction-band bottom. It takes more than one electron at once, but there the charge 0 lies 0.09 eV higher, so near that a negative U isn't shown.", "Counting from the valence-band top, the study from r²SCAN's energies, in the same gap, has (+1/0) at 2.56 eV; (0/−1) unsettled at 2.60 eV. That study's energy at a charge of 0 isn't plain r²SCAN's, whose self-interaction tends to spread a carrier. The trapped electron's energy is taken from its orbital, as calculated in the same structure without that carrier.", "At a charge of +1, it has 1 Ta at 2.38 Å, 2 Sn at 2.67 Å and 1 O at 2.77 Å, where O had 1 Ta at 1.88 Å, 2 Sn at 2.16 to 2.38 Å and 1 O at 2.82 Å, and one Sn atom has moved 0.8 Å away from the defect's site. At a charge of −1, it has 1 Ta at 2.42 Å, 2 Sn at 2.64 to 2.72 Å and 3 O at 2.78 to 2.94 Å, where O had 1 Ta at 1.88 Å, 2 Sn at 2.16 to 2.38 Å and 3 O at 2.73 to 2.89 Å, and lies 0.3 Å off the site, and one Sn atom has moved 0.8 Å away from the defect's site.", "With self-interaction taken out, the study in r²SCAN traps an electron 0.47 eV from the conduction-band bottom, at a charge of 0. Methods can differ by half an eV or more on such a carrier, even on one structure.", "The remaining notes are on the crystal's structure and ground state.", "The crystal's relaxation began in space group Cc with 18 atoms in the primitive cell, and ended within 0.03 Å of the higher symmetry of space group C2/c."]}, "run_times": {"this_property": ["Our DFT code, r²SCAN single point (18 atoms, 36 k-points): 8 s on 4 vCPUs (AMD EPYC).", "Our DFT code, HSE06 single point with band energies (18 atoms, 36 k-points, bands at 3 k-points): 67 s on 16 vCPUs (AMD EPYC).", "Our DFT code, r²SCAN single point with band energies (18 atoms, 100 k-points, bands at 4 k-points): 13 s on 4 vCPUs (AMD EPYC).", "Our DFT code, r²SCAN DFPT Γ-point phonons, permittivity and Born charges with their ground state (18 atoms, 72 k-points, further k-points of its own for the field's response): 49 s on 16 vCPUs (AMD EPYC).", "pydefect, finite-size charge corrections, 15 runs: 2 to 4 s each on 4 vCPUs (AMD EPYC), summing to 47 s.", "Its runs, timed or not, include those on the perfect crystal, and the semilocal search for the defect's structures."]}}